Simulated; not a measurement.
{"formula": "Cs2Rb3PuO6", "space_group": "C2/m", "property": "Bader charges", "method": {"name": "r²SCAN+U (U = 1 eV on Pu), with Bader's analysis of the density", "program": "our DFT code", "known_error": "In our tests on over 100 crystals, our DFT code's and VASP's mean charges of an element differed by 0.01 e in the median, and by about 0.3 e at most, in perchlorates, where our DFT code's match a calculation with all the electrons."}, "notes": ["A Bader charge is not an oxidation state: in a salt it's usually smaller, and in an alloy it also counts how the atoms share the space.", "Our own script averages the atoms' charges, and gives any maximum of the density on a bond between two like atoms of a non-metal or metalloid to those atoms.", "The values leave out spin–orbit coupling.", "The remaining notes are on the crystal's structure and ground state.", "With spin–orbit coupling a gap in r²SCAN+U is usually too narrow, so it needn't be nearer the real one than the gap without.", "r²SCAN+U can choose the wrong magnetic order, or give one to a crystal that really has none."], "caution": "The crystal's structure or ground state is in some doubt; see the notes after the results.", "structure": {"cell": {"a": 7.073, "b": 12.178, "c": 6.597, "beta": 111.65}, "sites": [["Cs", "4g", 0, 0.1674, 0], ["Rb", "2c", 0, 0, 0.5], ["Rb", "4h", 0, 0.34, 0.5], ["Pu", "2b", 0, 0.5, 0], ["O", "4i", 0.3299, 0, 0.1871], ["O", "8j", 0.181, 0.3829, 0.1952]], "relaxed_in": "r²SCAN+U (U = 1 eV on Pu)", "starting_structure": "a calculated one from the Alexandria database"}, "values": {"mean_charges_e": {"Cs": 0.83, "Rb": 0.84, "Pu": 2.7, "O": -1.14}, "mean_basin_volumes_Å3": {"Cs": 33.8, "Rb": 27.5, "Pu": 13.3, "O": 16.8}}, "ground_state": {"method": "r²SCAN+U", "program": "our DFT code", "energy_above_hull_meV_per_atom": 13, "magnetic_order": "ferromagnetic", "kind_of_order_is_decided_in_this_method": false}, "notes_on_the_results": {"notes": ["The remaining notes are on the crystal's structure and ground state.", "The ground state's moments on plutonium are the spins alone, without the orbital moments that spin–orbit coupling brings. The real moments on plutonium, and their order, may be quite different, or they may vanish.", "The magnetic order is undecided, since the lowest states are too close to rank with confidence."]}, "run_times": {"this_property": ["Our DFT code, r²SCAN+U single point with Bader charges (12 atoms, 160 k-points, spin-polarised): 38 s on 16 vCPUs (Intel Xeon)."]}}